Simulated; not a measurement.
{"material": "Be on CdTe(001)", "family": "semiconductors under one contact", "design": {"semiconductor": "CdTe", "face": "(001)", "contact": "Be"}, "name": "Be on CdTe(001)", "semiconductor": "CdTe", "semiconductor_face": "(001)", "contact": "Be", "contact_structure": "hcp", "contact_space_group": "P6_3/mmc", "spin": "none, so any magnetic order is left out", "terminating_element": null, "segregated_element": null, "method": "Periodic cells of alternating semiconductor and contact, each with two interfaces and its own orientation of the contact, which takes the strain. The learned potential PET-MAD chose each cell's endings and arrangement. Our DFT code then relaxed all but the semiconductor's middle in r²SCAN (PAW, 480 eV). A barrier joins r²SCAN's Fermi level to the bulk's HSE06 band edges through the electrostatic potential in that middle, with spin–orbit coupling in the valence edge. It and the interface energy are means of the cell's two interfaces. The interface energy is against the bulk semiconductor and the strained contact, whose strain energy is the learned potential's, at the chemical potentials given, which are in the middle of any range that is left free, and against the pure element for any added atoms. That with no reservoir has each cell at the potentials that favour it least, of those that the two crystals allow. A relaxation has settled once its forces are under 0.12 eV/Å and the next step promises under 0.03 eV, or once they are under 0.35 eV/Å and two steps have gained under 0.03 eV.", "check_against_measurements": {"summary": "The calculated electron barriers were compared with 84 published values, for cleanly laid metals and a few silicides on 16 semiconductors, and their difference between two semiconductors under one contact was 0.42 eV off (root mean square), or 0.38 eV without two partly finished cases. Diamond, SiC, GaN and ZnO were then set aside, as their barriers had been 0.6 to 1.2 eV off in separate checks of changing the contact, and on the other eleven it was 0.30 eV off, against 0.58 eV for predicting none, with barriers that were 0.16 eV too low on average, and nearly 0.4 eV on ZnS, ZnTe and CdTe. The difference between two contacts on one III–V crystal was worse than predicting none, and so was that between two nitrides or other such compounds on Si or Ge. On Ge, counting a later comparison, six of the seven contacts that were calculated under 0.35 eV measure 0.49 to 0.60. The ordered alloys, InAs, GaSb, AlSb, AlP, BP, BAs, BeTe, CdSe, the polar faces of CdS, compound contacts on any of these but Si and Ge, hole barriers, interface energies and the effect of changing the face are unchecked.", "properties": {"electron barrier": {"bar": "missed, with an error in a change of 0.42 eV, against a bar of 0.40 and 1.50 for predicting no change, once two partly finished cases are counted", "least_change_taken_as_resolved": "0.45 eV"}}, "failed": {"a barrier's change between two contacts on one III–V crystal": "an error in a change of 0.22 eV, against a bar of 0.40 and 0.17 for predicting no change", "a barrier's change between two nitrides or other such compounds on Si or Ge": "an error in a change of 0.36 eV, against a bar of 0.40 and 0.26 for predicting no change"}}, "notes": ["every interface is clean and at 0 K; the search lets the outer 3 to 4 Å of each crystal mix, which for a reactive metal can take up most or all of the contact, as that may be only 11 Å thick", "the search is short and can miss the lowest arrangement, and the barriers have no image lowering or band bending", "the k-mesh is shifted to leave out the zone's centre, so states at a band's very edge aren't sampled; a negative barrier means that the Fermi level lies in the band, and its size is rough", "VASP supplied the band edges' small steps from the k-mesh to the true extrema, and the spin–orbit shift"], "caution": "Some of these results are doubtful; see the notes after them.", "electron_barrier_eV": 0.47, "hole_barrier_eV": 0.77, "hse06_band_gap_eV": 1.24, "interface_energy_J_per_m2": 1.52, "interface_energy_with_no_reservoir_J_per_m2": 1.76, "values_are": "means over the cells", "cells_without_a_result": 0, "barrier_standard_error_eV": 0.1, "barrier_standard_error_is": "from the 0.14 eV by which such a contact's cells usually scatter", "chemical_potentials_against_the_elements_eV": {"Cd": -0.57, "Te": -0.57, "Be": 0.0}, "cells": [{"contact_face": "(0001)", "contact_strains_percent": [0.4, -3.4], "area_angstrom2": 64.6, "formula": "Be120Cd27Te24", "electron_barrier_eV": 0.43, "hole_barrier_eV": 0.81, "interface_energy_J_per_m2": 1.41, "k_mesh": [4, 4, 1], "largest_force_eV_per_angstrom": 0.042, "relaxation_settled": true, "thickest_mixed_layer_angstrom": 0.0, "contact_atoms": 120, "contact_atoms_over_3.6_angstrom_from_the_semiconductors": 92, "structure_from_the_learned_potential": {"lattice_angstrom": [[4.639, 4.639, 0.0], [-9.278, 4.639, 0.0], [0.175, -0.377, 43.303]], "species": ["Be", "Be", "Be", "Be", "Be", "Be", "Be", "Be", "Be", "Be", "Be", "Be", "Be", "Be", "Be", "Be", "Be", "Be", "Be", "Be", "Be", "Be", "Be", "Be", "Be", "Be", "Be", "Be", "Be", "Be", "Cd", "Cd", "Cd", "Te", "Te", "Te", "Cd", "Cd", "Cd", "Te", "Te", "Te", "Cd", "Cd", "Cd", "Te", "Te", "Te", "Cd", "Cd", "Cd", "Te", "Te", "Te", "Cd", "Cd", "Cd", "Te", "Te", "Te", "Cd", "Cd", "Cd", "Te", "Te", "Te", "Cd", "Cd", "Cd", "Te", "Te", "Te", "Cd", "Cd", "Cd", "Te", "Te", "Te", "Cd", "Cd", "Cd", "Be", "Be", "Be", "Be", "Be", "Be", "Be", "Be", "Be", "Be", "Be", "Be", "Be", "Be", "Be", "Be", "Be", "Be", "Be", "Be", "Be", "Be", "Be", "Be", "Be", "Be", "Be", "Be", "Be", "Be", "Be", "Be", "Be", "Be", "Be", "Be", "Be", "Be", "Be", "Be", "Be", "Be", "Be", "Be", "Be", "Be", "Be", "Be", "Be", "Be", "Be", "Be", "Be", "Be", "Be", "Be", "Be", "Be", "Be", "Be", "Be", "Be", "Be", "Be", "Be", "Be", "Be", "Be", "Be", "Be", "Be", "Be", "Be", "Be", "Be", "Be", "Be", "Be", "Be", "Be", "Be", "Be", "Be", "Be", "Be", "Be", "Be", "Be", "Be", "Be"], "cartesian_positions_angstrom": [[-0.649, 1.306, -17.186], [-1.89, 5.64, -17.183], [-2.825, 1.938, -17.183], [-5.607, 4.712, -17.18], [-2.521, 7.812, -17.181], [-1.278, 3.486, -17.182], [-6.231, 6.879, -17.178], [-4.076, 6.257, -17.177], [0.269, 5.031, -17.175], [-3.443, 4.104, -17.167], [-4.685, 8.425, -17.166], [2.436, 4.421, -17.169], [0.877, 2.865, -17.169], [-7.778, 5.337, -17.167], [-4.996, 2.547, -17.161], [-2.819, 6.535, -15.435], [-1.543, 2.221, -15.426], [2.126, 3.181, -15.408], [-6.513, 5.615, -15.366], [-3.747, 2.855, -15.358], [-5.905, 3.46, -15.353], [-2.184, 4.378, -15.332], [1.517, 5.337, -15.332], [3.698, 4.703, -15.33], [-4.361, 5.004, -15.324], [-8.078, 4.082, -15.325], [-0.029, 3.787, -15.324], [0.603, 1.609, -15.318], [-4.978, 7.172, -15.319], [-0.65, 5.932, -15.312], [-6.813, 6.895, -13.146], [-2.472, 2.278, -13.137], [-2.24, 7.041, -13.133], [-2.316, 4.647, -11.523], [2.324, 4.596, -11.484], [-6.924, 4.65, -11.415], [-0.01, 4.619, -9.849], [4.623, 4.647, -9.809], [-4.574, 4.646, -9.798], [0.018, 6.942, -8.208], [0.005, 2.325, -8.19], [-4.62, 6.967, -8.182], [-2.313, 2.317, -6.545], [-2.29, 6.96, -6.547], [2.331, 2.319, -6.547], [-2.32, 4.639, -4.92], [-6.959, 4.639, -4.92], [2.32, 4.639, -4.92], [0.0, 0.0, -3.28], [0.0, 4.639, -3.28], [-4.639, 4.639, -3.28], [0.0, 2.32, -1.64], [0.0, 6.959, -1.64], [-4.639, 6.959, -1.64], [-2.32, 6.959, 0.0], [2.32, 2.32, 0.0], [-2.32, 2.32, 0.0], [-6.959, 4.639, 1.64], [2.32, 4.639, 1.64], [-2.32, 4.639, 1.64], [0.0, 4.639, 3.28], [-4.639, 4.639, 3.28], [0.0, 0.0, 3.28], [0.0, 6.959, 4.92], [-4.639, 6.959, 4.92], [0.0, 2.32, 4.92], [2.321, 2.307, 6.546], [-2.317, 2.315, 6.546], [-2.319, 6.935, 6.545], [-6.973, 4.62, 8.186], [2.324, 4.63, 8.188], [-2.337, 4.626, 8.206], [0.006, 4.635, 9.803], [-4.669, 4.592, 9.826], [-4.638, 9.24, 9.826], [-0.0, 2.312, 11.45], [-4.674, 6.918, 11.472], [-0.012, 6.923, 11.494], [-2.291, 2.403, 13.131], [-2.356, 6.731, 13.134], [2.291, 2.386, 13.146], [-7.592, 4.978, 15.311], [0.444, 4.654, 15.318], [-5.416, 4.346, 15.322], [-3.866, 5.893, 15.325], [-3.268, 3.73, 15.322], [-0.475, 0.934, 15.326], [-4.496, 8.074, 15.327], [2.615, 4.036, 15.327], [-0.175, 6.825, 15.33], [-1.707, 5.274, 15.334], [-1.099, 3.108, 15.356], [1.053, 2.498, 15.374], [-6.021, 6.498, 15.395], [-2.653, 1.551, 15.417], [-2.337, 7.469, 15.444], [-2.013, 4.018, 17.161], [-4.78, 6.807, 17.167], [-6.336, 5.249, 17.17], [-0.458, 5.569, 17.168], [0.776, 1.233, 17.173], [3.864, 4.327, 17.173], [1.697, 4.938, 17.175], [-4.171, 4.641, 17.176], [-1.388, 1.852, 17.179], [0.153, 3.406, 17.181], [-3.556, 2.48, 17.182], [2.319, 2.78, 17.182], [-2.624, 6.186, 17.184], [-5.713, 3.096, 17.186], [-3.256, 8.363, 17.19], [-2.651, 1.565, 18.977], [-1.107, 3.111, 18.972], [-3.27, 3.732, 18.97], [-5.433, 4.35, 18.975], [-7.597, 4.97, 18.971], [-0.486, 0.946, 18.972], [0.44, 4.659, 18.974], [-1.722, 5.276, 18.969], [-3.888, 5.897, 18.973], [-6.052, 6.514, 18.975], [1.058, 2.494, 18.974], [-0.177, 6.822, 18.971], [-2.342, 7.444, 18.981], [-4.508, 8.061, 18.973], [2.606, 4.039, 18.97], [-3.553, 2.467, 20.76], [-2.007, 4.013, 20.756], [-4.171, 4.632, 20.76], [-6.336, 5.25, 20.759], [0.777, 1.23, 20.76], [-1.388, 1.847, 20.758], [-0.46, 5.559, 20.759], [-2.625, 6.178, 20.759], [-4.79, 6.796, 20.759], [2.323, 2.776, 20.76], [0.158, 3.394, 20.76], [-5.718, 3.085, 20.762], [-3.244, 8.343, 20.762], [3.869, 4.322, 20.76], [1.705, 4.941, 20.759], [-2.65, 1.562, 22.545], [-1.104, 3.108, 22.542], [-3.27, 3.727, 22.544], [-5.435, 4.344, 22.544], [-7.599, 4.963, 22.546], [-0.485, 0.943, 22.544], [0.442, 4.655, 22.544], [-1.723, 5.272, 22.543], [-3.888, 5.891, 22.546], [-6.053, 6.509, 22.546], [1.06, 2.49, 22.546], [-0.176, 6.819, 22.548], [-2.342, 7.437, 22.546], [-4.507, 8.056, 22.545], [2.607, 4.036, 22.545], [-3.554, 2.462, 24.333], [-2.008, 4.007, 24.332], [-4.172, 4.624, 24.33], [-6.336, 5.243, 24.332], [0.78, 1.226, 24.334], [-1.386, 1.842, 24.326], [-0.459, 5.554, 24.334], [-2.626, 6.172, 24.326], [-4.792, 6.791, 24.337], [2.323, 2.772, 24.329], [0.159, 3.391, 24.33], [-5.72, 3.077, 24.332], [-3.245, 8.338, 24.334], [3.871, 4.316, 24.331], [1.706, 4.936, 24.331]]}, "structure_relaxed_in_r2scan": {"lattice_angstrom": [[4.639, 4.639, 0.0], [-9.278, 4.639, 0.0], [0.184, -0.374, 43.31]], "species": ["Be", "Be", "Be", "Be", "Be", "Be", "Be", "Be", "Be", "Be", "Be", "Be", "Be", "Be", "Be", "Be", "Be", "Be", "Be", "Be", "Be", "Be", "Be", "Be", "Be", "Be", "Be", "Be", "Be", "Be", "Cd", "Cd", "Cd", "Te", "Te", "Te", "Cd", "Cd", "Cd", "Te", "Te", "Te", "Cd", "Cd", "Cd", "Te", "Te", "Te", "Cd", "Cd", "Cd", "Te", "Te", "Te", "Cd", "Cd", "Cd", "Te", "Te", "Te", "Cd", "Cd", "Cd", "Te", "Te", "Te", "Cd", "Cd", "Cd", "Te", "Te", "Te", "Cd", "Cd", "Cd", "Te", "Te", "Te", "Cd", "Cd", "Cd", "Be", "Be", "Be", "Be", "Be", "Be", "Be", "Be", "Be", "Be", "Be", "Be", "Be", "Be", "Be", "Be", "Be", "Be", "Be", "Be", "Be", "Be", "Be", "Be", "Be", "Be", "Be", "Be", "Be", "Be", "Be", "Be", "Be", "Be", "Be", "Be", "Be", "Be", "Be", "Be", "Be", "Be", "Be", "Be", "Be", "Be", "Be", "Be", "Be", "Be", "Be", "Be", "Be", "Be", "Be", "Be", "Be", "Be", "Be", "Be", "Be", "Be", "Be", "Be", "Be", "Be", "Be", "Be", "Be", "Be", "Be", "Be", "Be", "Be", "Be", "Be", "Be", "Be", "Be", "Be", "Be", "Be", "Be", "Be", "Be", "Be", "Be", "Be", "Be", "Be"], "cartesian_positions_angstrom": [[-0.653, 1.312, -17.178], [-1.895, 5.648, -17.175], [-2.828, 1.941, -17.183], [-5.612, 4.718, -17.174], [-2.522, 7.815, -17.18], [-1.28, 3.491, -17.179], [-6.236, 6.887, -17.179], [-4.08, 6.264, -17.172], [0.266, 5.034, -17.167], [-3.447, 4.107, -17.159], [-4.688, 8.429, -17.162], [2.431, 4.425, -17.165], [0.877, 2.866, -17.169], [-7.782, 5.342, -17.16], [-4.997, 2.554, -17.159], [-2.825, 6.527, -15.446], [-1.542, 2.217, -15.439], [2.133, 3.174, -15.422], [-6.514, 5.606, -15.378], [-3.747, 2.843, -15.362], [-5.899, 3.457, -15.363], [-2.182, 4.373, -15.342], [1.518, 5.319, -15.349], [3.7, 4.696, -15.338], [-4.36, 4.995, -15.343], [-8.073, 4.071, -15.337], [-0.025, 3.773, -15.334], [0.6, 1.597, -15.327], [-4.973, 7.164, -15.318], [-0.645, 5.922, -15.324], [-6.857, 6.9, -13.183], [-2.438, 2.301, -13.176], [-2.228, 7.01, -13.168], [-2.313, 4.645, -11.487], [2.327, 4.609, -11.484], [-6.924, 4.642, -11.426], [0.006, 4.617, -9.841], [4.632, 4.647, -9.825], [-4.592, 4.646, -9.796], [0.013, 6.942, -8.199], [0.005, 2.318, -8.183], [-4.626, 6.97, -8.18], [-2.317, 2.318, -6.556], [-2.3, 6.96, -6.558], [2.329, 2.319, -6.556], [-2.32, 4.639, -4.92], [-6.959, 4.639, -4.92], [2.32, 4.639, -4.92], [0.0, 0.0, -3.28], [0.0, 4.639, -3.28], [-4.639, 4.639, -3.28], [0.0, 2.32, -1.64], [0.0, 6.959, -1.64], [-4.639, 6.959, -1.64], [-2.32, 6.959, 0.0], [2.32, 2.32, 0.0], [-2.32, 2.32, 0.0], [-6.959, 4.639, 1.64], [2.32, 4.639, 1.64], [-2.32, 4.639, 1.64], [0.0, 4.639, 3.28], [-4.639, 4.639, 3.28], [0.0, 0.0, 3.28], [0.0, 6.959, 4.92], [-4.639, 6.959, 4.92], [0.0, 2.32, 4.92], [2.319, 2.308, 6.555], [-2.319, 2.314, 6.557], [-2.321, 6.938, 6.556], [-6.972, 4.623, 8.181], [2.33, 4.628, 8.184], [-2.333, 4.627, 8.198], [0.008, 4.633, 9.802], [-4.667, 4.61, 9.824], [-4.638, 9.249, 9.837], [-0.002, 2.317, 11.454], [-4.664, 6.922, 11.477], [-0.007, 6.931, 11.472], [-2.307, 2.396, 13.168], [-2.338, 6.768, 13.17], [2.287, 2.331, 13.186], [-7.599, 4.978, 15.318], [0.439, 4.66, 15.337], [-5.424, 4.354, 15.34], [-3.88, 5.898, 15.345], [-3.275, 3.734, 15.337], [-0.484, 0.944, 15.338], [-4.501, 8.076, 15.338], [2.61, 4.043, 15.335], [-0.179, 6.831, 15.34], [-1.715, 5.276, 15.338], [-1.1, 3.117, 15.37], [1.048, 2.497, 15.391], [-6.027, 6.508, 15.41], [-2.66, 1.548, 15.427], [-2.338, 7.475, 15.458], [-2.01, 4.011, 17.156], [-4.78, 6.798, 17.161], [-6.337, 5.245, 17.161], [-0.46, 5.562, 17.156], [0.777, 1.224, 17.163], [3.864, 4.32, 17.16], [1.701, 4.93, 17.167], [-4.171, 4.635, 17.165], [-1.388, 1.85, 17.174], [0.154, 3.398, 17.169], [-3.553, 2.468, 17.171], [2.323, 2.772, 17.18], [-2.624, 6.179, 17.181], [-5.711, 3.09, 17.177], [-3.253, 8.352, 17.178], [-2.647, 1.564, 18.968], [-1.104, 3.112, 18.963], [-3.266, 3.728, 18.961], [-5.43, 4.35, 18.964], [-7.597, 4.968, 18.962], [-0.484, 0.945, 18.961], [0.444, 4.658, 18.963], [-1.719, 5.275, 18.959], [-3.884, 5.894, 18.962], [-6.049, 6.513, 18.965], [1.064, 2.489, 18.964], [-0.174, 6.822, 18.96], [-2.337, 7.441, 18.972], [-4.504, 8.06, 18.963], [2.609, 4.037, 18.961], [-3.55, 2.466, 20.757], [-2.004, 4.013, 20.755], [-4.17, 4.632, 20.757], [-6.334, 5.251, 20.756], [0.779, 1.229, 20.757], [-1.386, 1.85, 20.756], [-0.459, 5.56, 20.755], [-2.623, 6.179, 20.758], [-4.788, 6.796, 20.755], [2.326, 2.776, 20.758], [0.161, 3.395, 20.755], [-5.715, 3.087, 20.758], [-3.241, 8.342, 20.759], [3.872, 4.324, 20.756], [1.708, 4.941, 20.756], [-2.648, 1.562, 22.547], [-1.102, 3.11, 22.546], [-3.267, 3.727, 22.55], [-5.432, 4.347, 22.548], [-7.597, 4.963, 22.55], [-0.484, 0.944, 22.547], [0.445, 4.655, 22.547], [-1.721, 5.274, 22.547], [-3.886, 5.891, 22.548], [-6.052, 6.511, 22.547], [1.064, 2.49, 22.549], [-0.174, 6.821, 22.55], [-2.339, 7.437, 22.55], [-4.503, 8.057, 22.549], [2.609, 4.037, 22.55], [-3.552, 2.466, 24.344], [-2.004, 4.011, 24.344], [-4.171, 4.628, 24.341], [-6.336, 5.249, 24.343], [0.781, 1.228, 24.344], [-1.386, 1.849, 24.336], [-0.458, 5.559, 24.344], [-2.626, 6.176, 24.337], [-4.79, 6.796, 24.346], [2.324, 2.776, 24.34], [0.161, 3.394, 24.341], [-5.716, 3.082, 24.342], [-3.243, 8.341, 24.346], [3.873, 4.321, 24.342], [1.707, 4.94, 24.343]]}}, {"contact_face": "(10-11)", "contact_strains_percent": [4.8, -0.9], "area_angstrom2": 86.1, "formula": "Be143Cd26Te31", "electron_barrier_eV": 0.51, "hole_barrier_eV": 0.73, "interface_energy_J_per_m2": 1.64, "rough_electron_barriers_at_the_semiconductors_upper_and_lower_faces_from_the_field_in_its_middle_eV": [0.43, 0.59], "k_mesh": [4, 4, 1], "largest_force_eV_per_angstrom": 0.082, "relaxation_settled": true, "thickest_mixed_layer_angstrom": 0.0, "contact_atoms": 143, "contact_atoms_over_3.6_angstrom_from_the_semiconductors": 104, "structure_from_the_learned_potential": {"lattice_angstrom": [[9.278, 0.0, 0.0], [0.0, 9.278, 0.0], [-0.514, -1.473, 38.098]], "species": ["Be", "Be", "Be", "Be", "Be", "Be", "Be", "Be", "Be", "Be", "Be", "Be", "Be", "Be", "Be", "Be", "Be", "Be", "Be", "Be", "Be", "Be", "Be", "Be", "Be", "Be", "Be", "Be", "Be", "Be", "Be", "Be", "Be", "Be", "Be", "Te", "Te", "Te", "Te", "Cd", "Cd", "Cd", "Te", "Te", "Te", "Te", "Cd", "Cd", "Cd", "Cd", "Te", "Te", "Te", "Te", "Cd", "Cd", "Cd", "Cd", "Te", "Te", "Te", "Te", "Cd", "Cd", "Cd", "Cd", "Te", "Te", "Te", "Te", "Cd", "Cd", "Cd", "Cd", "Te", "Te", "Te", "Te", "Cd", "Cd", "Cd", "Cd", "Te", "Te", "Te", "Te", "Cd", "Cd", "Cd", "Te", "Te", "Te", "Be", "Be", "Be", "Be", "Be", "Be", "Be", "Be", "Be", "Be", "Be", "Be", "Be", "Be", "Be", "Be", "Be", "Be", "Be", "Be", "Be", "Be", "Be", "Be", "Be", "Be", "Be", "Be", "Be", "Be", "Be", "Be", "Be", "Be", "Be", "Be", "Be", "Be", "Be", "Be", "Be", "Be", "Be", "Be", "Be", "Be", "Be", "Be", "Be", "Be", "Be", "Be", "Be", "Be", "Be", "Be", "Be", "Be", "Be", "Be", "Be", "Be", "Be", "Be", "Be", "Be", "Be", "Be", "Be", "Be", "Be", "Be", "Be", "Be", "Be", "Be", "Be", "Be", "Be", "Be", "Be", "Be", "Be", "Be", "Be", "Be", "Be", "Be", "Be", "Be", "Be", "Be", "Be", "Be", "Be", "Be", "Be", "Be", "Be", "Be", "Be", "Be", "Be", "Be", "Be", "Be", "Be", "Be"], "cartesian_positions_angstrom": [[5.334, 7.923, -15.0], [2.178, 4.843, -14.959], [8.352, 1.712, -14.955], [3.205, 8.937, -14.954], [6.324, 2.769, -14.938], [0.177, 5.817, -14.931], [1.161, 0.691, -14.913], [4.224, 3.845, -14.909], [7.333, 6.863, -14.904], [4.203, 5.995, -14.688], [6.243, 4.94, -14.687], [7.254, 9.066, -14.662], [2.085, 7.021, -14.668], [1.083, 2.917, -14.644], [8.277, 3.91, -14.64], [5.179, 0.807, -14.612], [3.094, 1.849, -14.61], [0.037, 8.016, -14.555], [4.802, 2.487, -13.326], [3.828, 7.61, -13.322], [8.895, 0.383, -13.228], [2.772, 3.521, -13.254], [1.72, 8.608, -13.234], [5.816, 6.55, -13.24], [0.656, 4.393, -13.185], [7.892, 5.532, -13.174], [6.845, 1.416, -13.162], [8.798, 2.523, -13.055], [3.679, 0.509, -12.983], [5.689, 8.751, -12.976], [0.692, 6.56, -12.96], [6.81, 3.574, -12.954], [1.498, 1.569, -12.905], [7.847, 7.697, -12.908], [4.521, 4.779, -12.858], [2.253, 5.182, -11.451], [6.321, 5.191, -11.241], [7.208, -0.028, -11.144], [2.287, 0.198, -10.998], [0.38, 2.945, -10.794], [0.006, 9.184, -8.734], [4.717, -0.016, -9.074], [4.668, 2.604, -8.36], [0.014, 2.534, -8.069], [4.606, 6.714, -8.206], [9.258, 6.578, -8.207], [6.761, 2.338, -6.516], [6.926, 6.938, -6.59], [2.537, 2.334, -6.539], [2.308, 6.946, -6.576], [6.959, 4.639, -4.92], [6.959, 9.278, -4.92], [2.32, 4.639, -4.92], [2.32, 9.278, -4.92], [0.0, 0.0, -3.28], [0.0, 4.639, -3.28], [4.639, 0.0, -3.28], [4.639, 4.639, -3.28], [0.0, 2.32, -1.64], [0.0, 6.959, -1.64], [4.639, 2.32, -1.64], [4.639, 6.959, -1.64], [2.32, 6.959, 0.0], [2.32, 2.32, 0.0], [6.959, 6.959, 0.0], [6.959, 2.32, 0.0], [2.32, 9.278, 1.64], [2.32, 4.639, 1.64], [6.959, 9.278, 1.64], [6.959, 4.639, 1.64], [4.639, 4.639, 3.28], [4.639, 0.0, 3.28], [9.278, 4.639, 3.28], [9.278, 0.0, 3.28], [4.639, 6.959, 4.92], [4.639, 2.32, 4.92], [9.278, 6.959, 4.92], [9.278, 2.32, 4.92], [6.975, 2.269, 6.567], [6.971, 7.037, 6.586], [2.301, 2.365, 6.545], [2.307, 6.881, 6.51], [7.218, 4.646, 8.081], [2.03, 4.643, 8.175], [7.328, 0.031, 8.333], [2.201, 9.209, 8.292], [4.644, 4.607, 8.769], [4.779, 9.234, 9.255], [0.907, 9.023, 10.833], [4.092, 2.623, 11.094], [5.073, 6.777, 11.097], [9.193, 4.67, 11.173], [5.736, 3.079, 12.848], [8.75, 6.317, 12.865], [6.698, 7.325, 12.866], [1.535, 5.241, 12.882], [3.577, 4.196, 12.896], [4.588, 8.35, 12.904], [7.789, 2.048, 12.93], [0.551, 1.064, 12.939], [2.543, 0.063, 12.946], [3.45, 6.396, 13.041], [7.624, 4.281, 13.083], [2.458, 2.236, 13.094], [8.575, 8.485, 13.106], [0.383, 3.261, 13.13], [4.492, 1.194, 13.133], [5.554, 5.358, 13.145], [1.388, 7.488, 13.165], [6.561, 0.215, 13.229], [7.231, 5.939, 14.529], [2.086, 3.862, 14.54], [3.098, 7.993, 14.555], [6.212, 1.812, 14.57], [5.165, 6.976, 14.598], [8.279, 0.771, 14.603], [4.151, 2.84, 14.6], [0.021, 4.908, 14.608], [1.048, 9.033, 14.627], [4.051, 5.054, 14.836], [6.106, 3.987, 14.85], [8.188, 2.987, 14.874], [9.189, 7.1, 14.873], [3.007, 0.937, 14.882], [1.951, 6.059, 14.88], [0.939, 1.933, 14.899], [7.118, 8.129, 14.902], [5.061, 9.151, 14.906], [8.816, 8.727, 16.322], [7.784, 4.6, 16.3], [6.742, 0.478, 16.292], [5.717, 5.623, 16.278], [4.68, 1.515, 16.317], [3.658, 6.659, 16.3], [2.622, 2.537, 16.306], [1.592, 7.686, 16.294], [0.56, 3.571, 16.306], [7.674, 6.782, 16.581], [6.643, 2.665, 16.588], [5.608, 7.808, 16.61], [4.579, 3.696, 16.595], [3.55, 8.848, 16.594], [2.521, 4.724, 16.578], [1.49, 0.597, 16.619], [0.451, 5.757, 16.609], [8.707, 1.634, 16.605], [7.286, 8.406, 18.011], [6.253, 4.285, 18.004], [5.218, 0.164, 18.016], [4.189, 5.315, 18.013], [3.16, 1.189, 18.027], [2.133, 6.345, 18.009], [1.097, 2.222, 18.013], [0.065, 7.379, 18.025], [8.31, 3.254, 18.021], [6.153, 6.471, 18.304], [5.117, 2.347, 18.314], [4.085, 7.502, 18.315], [3.055, 3.383, 18.3], [2.028, 8.533, 18.313], [0.994, 4.41, 18.313], [-0.039, 0.285, 18.326], [8.212, 5.445, 18.306], [7.184, 1.319, 18.304], [5.763, 8.098, 19.72], [4.724, 3.97, 19.719], [3.693, 9.124, 19.744], [2.668, 5.001, 19.727], [1.629, 0.874, 19.736], [0.604, 6.033, 19.732], [8.845, 1.912, 19.726], [7.82, 7.061, 19.742], [6.792, 2.938, 19.721], [4.633, 6.161, 20.025], [3.583, 2.035, 20.028], [2.564, 7.193, 20.023], [1.53, 3.062, 20.015], [0.497, 8.213, 20.037], [8.742, 4.099, 20.02], [7.711, 9.252, 20.024], [6.693, 5.126, 20.015], [5.648, 1.004, 20.033], [4.233, 7.798, 21.434], [3.206, 3.656, 21.437], [2.163, 8.813, 21.448], [1.143, 4.68, 21.426], [0.11, 0.563, 21.445], [8.365, 5.716, 21.47], [7.302, 1.592, 21.443], [6.308, 6.744, 21.442], [5.257, 2.642, 21.427], [3.096, 5.838, 21.752], [2.044, 1.714, 21.734], [1.034, 6.874, 21.737], [-0.002, 2.751, 21.713], [8.248, 7.912, 21.75], [7.238, 3.778, 21.727], [6.184, 8.935, 21.728], [5.176, 4.805, 21.718], [4.106, 0.701, 21.794]]}, "structure_relaxed_in_r2scan": {"lattice_angstrom": [[9.278, 0.0, 0.0], [0.0, 9.278, 0.0], [-0.458, -1.49, 38.065]], "species": ["Be", "Be", "Be", "Be", "Be", "Be", "Be", "Be", "Be", "Be", "Be", "Be", "Be", "Be", "Be", "Be", "Be", "Be", "Be", "Be", "Be", "Be", "Be", "Be", "Be", "Be", "Be", "Be", "Be", "Be", "Be", "Be", "Be", "Be", "Be", "Te", "Te", "Te", "Te", "Cd", "Cd", "Cd", "Te", "Te", "Te", "Te", "Cd", "Cd", "Cd", "Cd", "Te", "Te", "Te", "Te", "Cd", "Cd", "Cd", "Cd", "Te", "Te", "Te", "Te", "Cd", "Cd", "Cd", "Cd", "Te", "Te", "Te", "Te", "Cd", "Cd", "Cd", "Cd", "Te", "Te", "Te", "Te", "Cd", "Cd", "Cd", "Cd", "Te", "Te", "Te", "Te", "Cd", "Cd", "Cd", "Te", "Te", "Te", "Be", "Be", "Be", "Be", "Be", "Be", "Be", "Be", "Be", "Be", "Be", "Be", "Be", "Be", "Be", "Be", "Be", "Be", "Be", "Be", "Be", "Be", "Be", "Be", "Be", "Be", "Be", "Be", "Be", "Be", "Be", "Be", "Be", "Be", "Be", "Be", "Be", "Be", "Be", "Be", "Be", "Be", "Be", "Be", "Be", "Be", "Be", "Be", "Be", "Be", "Be", "Be", "Be", "Be", "Be", "Be", "Be", "Be", "Be", "Be", "Be", "Be", "Be", "Be", "Be", "Be", "Be", "Be", "Be", "Be", "Be", "Be", "Be", "Be", "Be", "Be", "Be", "Be", "Be", "Be", "Be", "Be", "Be", "Be", "Be", "Be", "Be", "Be", "Be", "Be", "Be", "Be", "Be", "Be", "Be", "Be", "Be", "Be", "Be", "Be", "Be", "Be", "Be", "Be", "Be", "Be", "Be", "Be"], "cartesian_positions_angstrom": [[5.338, 7.922, -14.986], [2.187, 4.855, -14.958], [8.34, 1.723, -14.955], [3.185, 8.964, -14.966], [6.315, 2.791, -14.949], [0.191, 5.818, -14.919], [1.17, 0.694, -14.92], [4.222, 3.854, -14.913], [7.342, 6.87, -14.907], [4.196, 5.984, -14.666], [6.234, 4.949, -14.684], [7.258, 9.06, -14.641], [2.101, 7.009, -14.641], [1.076, 2.922, -14.644], [8.28, 3.912, -14.641], [5.195, 0.807, -14.605], [3.1, 1.848, -14.604], [0.038, 8.012, -14.549], [4.809, 2.479, -13.337], [3.83, 7.633, -13.341], [8.93, 0.402, -13.278], [2.773, 3.513, -13.262], [1.736, 8.617, -13.243], [5.814, 6.548, -13.248], [0.659, 4.415, -13.204], [7.914, 5.538, -13.178], [6.884, 1.416, -13.159], [8.805, 2.539, -13.063], [3.681, 0.516, -12.993], [5.674, 8.75, -12.977], [0.684, 6.583, -12.948], [6.816, 3.567, -12.968], [1.523, 1.576, -12.92], [7.837, 7.692, -12.907], [4.569, 4.726, -12.911], [2.274, 5.148, -11.424], [6.315, 5.165, -11.245], [7.139, -0.075, -11.095], [2.278, 0.201, -10.993], [0.365, 2.956, -10.826], [0.009, 9.165, -8.824], [4.747, -0.029, -9.117], [4.657, 2.603, -8.37], [-0.008, 2.516, -8.082], [4.595, 6.702, -8.202], [9.254, 6.562, -8.202], [6.744, 2.335, -6.53], [6.917, 6.946, -6.6], [2.518, 2.329, -6.56], [2.297, 6.954, -6.582], [6.959, 4.639, -4.92], [6.959, 9.278, -4.92], [2.32, 4.639, -4.92], [2.32, 9.278, -4.92], [0.0, 0.0, -3.28], [0.0, 4.639, -3.28], [4.639, 0.0, -3.28], [4.639, 4.639, -3.28], [0.0, 2.32, -1.64], [0.0, 6.959, -1.64], [4.639, 2.32, -1.64], [4.639, 6.959, -1.64], [2.32, 6.959, 0.0], [2.32, 2.32, 0.0], [6.959, 6.959, 0.0], [6.959, 2.32, 0.0], [2.32, 9.278, 1.64], [2.32, 4.639, 1.64], [6.959, 9.278, 1.64], [6.959, 4.639, 1.64], [4.639, 4.639, 3.28], [4.639, 0.0, 3.28], [9.278, 4.639, 3.28], [9.278, 0.0, 3.28], [4.639, 6.959, 4.92], [4.639, 2.32, 4.92], [9.278, 6.959, 4.92], [9.278, 2.32, 4.92], [6.966, 2.278, 6.575], [6.966, 7.049, 6.6], [2.304, 2.392, 6.551], [2.309, 6.902, 6.522], [7.233, 4.65, 8.085], [2.027, 4.667, 8.175], [7.29, 0.047, 8.332], [2.162, 9.242, 8.32], [4.652, 4.622, 8.822], [4.747, 9.259, 9.294], [0.934, 9.06, 10.902], [4.128, 2.673, 11.087], [5.079, 6.797, 11.098], [9.194, 4.732, 11.186], [5.77, 3.048, 12.851], [8.707, 6.343, 12.894], [6.679, 7.344, 12.894], [1.519, 5.259, 12.908], [3.546, 4.195, 12.915], [4.571, 8.363, 12.926], [7.794, 2.038, 12.941], [0.526, 1.08, 12.978], [2.543, 0.066, 12.972], [3.429, 6.387, 13.055], [7.605, 4.273, 13.098], [2.409, 2.22, 13.143], [8.537, 8.51, 13.124], [0.371, 3.258, 13.144], [4.462, 1.196, 13.157], [5.538, 5.343, 13.172], [1.364, 7.499, 13.165], [6.546, 0.237, 13.22], [7.204, 5.944, 14.524], [2.059, 3.862, 14.545], [3.071, 7.995, 14.565], [6.199, 1.809, 14.591], [5.141, 6.972, 14.601], [8.248, 0.775, 14.634], [4.123, 2.845, 14.596], [-0.01, 4.909, 14.616], [1.034, 9.037, 14.632], [4.023, 5.041, 14.854], [6.074, 3.98, 14.863], [8.179, 2.983, 14.877], [9.176, 7.089, 14.883], [2.993, 0.929, 14.901], [1.908, 6.057, 14.894], [0.916, 1.934, 14.948], [7.097, 8.141, 14.91], [5.057, 9.136, 14.927], [8.786, 8.732, 16.303], [7.763, 4.594, 16.292], [6.728, 0.474, 16.312], [5.68, 5.618, 16.279], [4.665, 1.516, 16.3], [3.63, 6.659, 16.293], [2.607, 2.534, 16.298], [1.568, 7.687, 16.299], [0.522, 3.578, 16.299], [7.654, 6.773, 16.591], [6.633, 2.652, 16.594], [5.607, 7.799, 16.609], [4.575, 3.69, 16.59], [3.532, 8.839, 16.602], [2.504, 4.718, 16.586], [1.48, 0.582, 16.628], [0.445, 5.758, 16.601], [8.686, 1.629, 16.617], [7.268, 8.4, 18.025], [6.242, 4.285, 17.98], [5.216, 0.161, 18.012], [4.187, 5.311, 18.003], [3.147, 1.192, 18.02], [2.122, 6.347, 18.001], [1.09, 2.233, 17.99], [0.068, 7.376, 18.017], [8.298, 3.25, 18.025], [6.164, 6.461, 18.3], [5.123, 2.339, 18.311], [4.096, 7.49, 18.325], [3.059, 3.374, 18.301], [2.041, 8.525, 18.309], [0.995, 4.399, 18.306], [-0.031, 0.271, 18.318], [8.218, 5.432, 18.306], [7.187, 1.304, 18.316], [5.775, 8.092, 19.716], [4.728, 3.965, 19.714], [3.701, 9.124, 19.726], [2.677, 5.003, 19.709], [1.647, 0.869, 19.726], [0.614, 6.027, 19.729], [8.852, 1.905, 19.712], [7.83, 7.057, 19.716], [6.801, 2.933, 19.706], [4.664, 6.145, 20.039], [3.615, 2.028, 20.015], [2.592, 7.182, 20.019], [1.558, 3.057, 19.995], [0.521, 8.205, 20.023], [8.778, 4.086, 20.015], [7.736, 9.232, 20.031], [6.727, 5.116, 20.01], [5.676, 0.989, 20.04], [4.265, 7.79, 21.416], [3.247, 3.655, 21.409], [2.19, 8.807, 21.436], [1.184, 4.676, 21.409], [0.142, 0.557, 21.421], [8.409, 5.7, 21.457], [7.339, 1.587, 21.422], [6.342, 6.733, 21.431], [5.282, 2.639, 21.406], [3.144, 5.829, 21.752], [2.09, 1.708, 21.715], [1.087, 6.858, 21.728], [0.053, 2.738, 21.699], [8.306, 7.889, 21.748], [7.279, 3.767, 21.719], [6.227, 8.916, 21.736], [5.243, 4.795, 21.708], [4.148, 0.686, 21.787]]}}], "notes_on_the_results": {"notes": ["in cell 2 the two interfaces together are rich in the semiconductor's anions, as the search could choose among a face's endings and add atoms; a real contact with fewer to draw on could have another barrier", "the search could add or remove atoms at the chemical potentials given, as if from a reservoir, and the interface energy includes what that gained; had the two crystals been their only source, with pure elements left over, the same cells would give 1.76 J/m², or less if those elements reacted in turn", "the calculated gap is 0.2 to 0.4 eV narrower than the measured one"]}, "run_times": ["structure search with the learned potential PET-MAD, 2 runs (171 to 200 atoms): 771 to 907 s each on 16 vCPUs (Intel Xeon).", "r²SCAN relaxation in our DFT code, 2 runs (171 to 200 atoms): 150 to 244 s each on 16 vCPUs (AMD EPYC, Intel Xeon).", "r²SCAN single point in our DFT code (171 atoms): 1,229 s on 16 vCPUs (AMD EPYC).", "r²SCAN single point in our DFT code (200 atoms): 328 s on 16 vCPUs (Intel Xeon)."]}